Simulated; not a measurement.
{"formula": "CaLaPd4Sn2", "space_group": "P-6m2", "property": "orbital make-up of the electronic states", "method": {"name": "r²SCAN, with Löwdin's projections of the states", "program": "our DFT code", "known_error": "In our tests on 61 crystals, our DFT code and VASP agreed within 0.05 eV on a centre and 1 point on a share nine times in ten, but another choice of orbitals often changes a share by 10 to 60% of itself, and typically moves a centre by 0.1 eV, or by 0.3 for an early metal's d and 0.7 for a metal's p."}, "notes": ["Our DFT code projects the states on free atoms' orbitals, made orthogonal by Löwdin's method, and our own script averages over energy, so counts and shares are approximate.", "A shell's centre is the mean energy of the middle 80% of its filled states, over all its element's atoms, and its marks are the means around their 10% and 90% points. Its count includes its share of the bonds, so a formally empty shell has one too.", "Energies are from the Fermi level, and states are counted down to −12 eV, or −17 for La 5d, Sn 5s and Sn 5p. A shell may have gaps between its marks, so its centre is a mean and needn't be a level. Weight in a distant band can pull a mark far out, and the centre too.", "Densities of states are of both spins, and are converged to about 5%, except beside narrow peaks and in dips. Those at the Fermi level are averaged over about 0.1 eV, so beside a steep edge they take in its tail.", "The rest of the states lies in shells that aren't named, such as most elements' outer s, or in no orbital, as between the atoms. Most metals' empty p shells aren't projected on, so their neighbours' counts and shares take in part of that weight.", "The empty d shell of Ca is projected on for the shares, and not for the counts.", "The d shells of Ca and La are wide enough to take in part of the neighbours' states, so their weight in the filled states and at the Fermi level can be too high.", "The f shell of La is empty in the free atom, so its count is mixed in from other states, and its weight in the filled states and at the Fermi level depends much on the projection.", "These states are calculated without spin–orbit coupling, which would split Sn 5p."], "structure": {"cell": {"a": 4.614, "c": 9.302}, "sites": [["Ca", "1a", 0, 0, 0], ["La", "1d", "1/3", "2/3", 0.5], ["Pd", "2g", 0, 0, 0.3194], ["Pd", "2h", "1/3", "2/3", 0.1742], ["Sn", "2i", "2/3", "1/3", 0.2373]], "relaxed_in": "r²SCAN", "starting_structure": "a calculated one from the Open Quantum Materials Database"}, "values": {"filled_shells": {"La 5d": {"electrons_per_atom": 2.0, "centre_eV": -2.54, "lower_mark_eV": -6.0, "upper_mark_eV": -0.3}, "La 4f": {"electrons_per_atom": 0.2, "centre_eV": -2.25, "lower_mark_eV": -4.2, "upper_mark_eV": -0.3}, "Pd 4d": {"electrons_per_atom": 9.4, "centre_eV": -3.13, "lower_mark_eV": -4.4, "upper_mark_eV": -2.0}, "Sn 5s": {"electrons_per_atom": 1.4, "centre_eV": -7.78, "lower_mark_eV": -8.8, "upper_mark_eV": -2.3}, "Sn 5p": {"electrons_per_atom": 2.9, "centre_eV": -2.83, "lower_mark_eV": -5.0, "upper_mark_eV": -0.3}}, "states_at_the_fermi_level_per_eV_per_atom": 0.55, "mean_states_per_eV_per_atom_in_ranges_from_the_fermi_level": {"−1.5 to 0 eV": 0.48, "−0.3 to 0 eV": 0.53, "0 to 0.3 eV": 0.55, "0 to 1.5 eV": 0.5}, "shares_at_the_fermi_level_percent": {"Sn 5p": 35, "Pd 4d": 22, "La 5d": 17, "Ca 3d": 6, "La 4f": 2, "Sn 5s": 1, "the rest": 16}, "states_at_the_fermi_level_per_eV_per_atom_of_its_element": {"Ca 3d": 0.28, "La 5d": 0.74, "La 4f": 0.079, "Pd 4d": 0.24, "Sn 5s": 0.032, "Sn 5p": 0.77}}, "ground_state": {"method": "r²SCAN", "program": "our DFT code", "energy_above_hull_meV_per_atom": 25, "magnetic_order": "none"}, "notes_on_the_results": {"notes": ["Within 1.5 eV of the Fermi level the density of states, per eV and atom and averaged over about 0.1 eV, is highest (0.61) at +1.20 eV. Within 1.5 eV of the Fermi level it is lowest (0.32) at the upper end of that range."]}, "run_times": {"this_property": ["Our DFT code, r²SCAN single point with density of states, 2 runs (8 atoms, 324 k-points, 2,023-point k-mesh for the density of states): 68 to 70 s each on 4 vCPUs (AMD EPYC).", "Of these, the runs added for the analysis of the shells (methods run: r²SCAN) used 4.7 vCPU-minutes.", "Of these, the runs added for the analysis of the Fermi level (methods run: r²SCAN) used 4.5 vCPU-minutes.", "A calculation may also rest on runs that weren't added for it."]}}